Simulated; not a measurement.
{"formula": "Au2Al", "space_group": "Pnma", "property": "Mössbauer parameters", "of": {"nucleus": "197Au"}, "method": {"name": "r²SCAN", "program": "dft", "known_error": "Those of linear gold(I) were 11 to 38% too small, and those of square-planar gold(III) up to 1.9 mm/s off, most of all where the measured one is near zero."}, "notes": ["Spin–orbit coupling is left out, which can move the gradients at and beside Au. In our tests it moved some heavy elements' by next to nothing, and Bi's in Bi₂Se₃ by over half.", "The remaining notes are on the crystal's structure and ground state.", "A crystal with this formula and space group has been made, but this one began from another, predicted structure, and needn't have the same arrangement of atoms."], "caution": "The crystal's structure or ground state is in some doubt; see the notes after the results.", "values": {"sites": {"Au1": {"isomer_shift_mm_per_s": null, "quadrupole_splitting_mm_per_s": -0.87, "Vzz_1e21_V_per_m2": -8.12, "asymmetry": 0.31, "Vzz_axis": "towards a neighbouring Au"}, "Au2": {"isomer_shift_mm_per_s": null, "quadrupole_splitting_mm_per_s": 0.38, "Vzz_1e21_V_per_m2": 3.44, "asymmetry": 0.57, "Vzz_axis": "at 35° to its shortest bond (to Al)"}}}, "structure": {"cell": {"a": 5.571, "b": 4.433, "c": 8.081}, "sites": [["Au", "4c", 0.0153, 0.25, 0.2026], ["Au", "4c", 0.1722, 0.25, 0.5706], ["Al", "4c", 0.2027, 0.25, 0.8984]], "relaxed_in": "r²SCAN", "starting_structure": "a calculated one from the Alexandria database"}, "ground_state": {"method": "r²SCAN", "program": "dft", "energy_above_hull_meV_per_atom": 54, "magnetic_order": "none"}, "notes_on_the_results": {"notes": ["The parameters are for atoms at rest. Velocities are for the γ ray of 77.3 keV. The splitting has the sign of eQVzz, for the ground level's tabulated quadrupole moment Q of +547 mb (Stone, IAEA, INDC(NDS)-0833, 2021). A site's number counts its element's sites in the structure's order.", "At Au1 the isomer shift comes out as +1.51 mm/s.", "At Au2 the isomer shift comes out as +2.35 mm/s.", "By Löwdin's projections in the DFT code, Au1's d orbitals hold 9.66 electrons, and dxy + dx²−y² − (dxz + dyz)/2 − dz² is −0.01, with z along the axis of Vzz; Au2's d orbitals hold 9.65 electrons, and dxy + dx²−y² − (dxz + dyz)/2 − dz² is −0.01, with z along the axis of Vzz. These counts move charge from anions to cations, so they compare only between sites with like neighbours, and to about 0.03 electron. A positive imbalance makes Vzz more positive, but uneven p orbitals, which aren't counted, often outweigh it.", "The isomer shift is against a source in Pt, from the density at the nucleus by a straight line that is fitted to the measured shifts of 12 sites. It misses those by nearly a fifth of their range, so the shift isn't given as a value.", "The remaining notes are on the crystal's structure and ground state.", "Another structure of this formula, one built by analogy in space group Cmc2_1, lies 51 meV per atom below the crystal.", "Another structure of this formula, one from the Materials Project in space group Pnnm, lies 45 meV per atom below the crystal."]}, "run_times": {"this_property": ["r²SCAN single point with electric field gradients (12 atoms, 924 k-points): 45 s on 4 vCPUs (Intel Xeon).", "r²SCAN single point with electric field gradients on a coarser k-mesh as a check (12 atoms, 450 k-points): 42 s on 4 vCPUs (Intel Xeon).", "r²SCAN single point (12 atoms, 450 k-points): 17 s on 16 vCPUs (Intel Xeon).", "Together these used 10 vCPU-minutes."]}}